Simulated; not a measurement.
{"formula": "Cs2MoBrCl5", "space_group": "I4mm", "property": "magnetic ground state among collinear orders", "method": {"name": "r²SCAN+U+rVV10 (U = 2.7 eV on Mo)", "program": "dft", "known_error": "On oxides and halides with a U in our tests, it told rightly whether a magnet has a net moment or is an antiferromagnet in 158 of 184, missed measured ordered moments by 0.3 μB on average, and gave an order to 10 of 11 that really have none. Its competing phases and elements may have used any of our builds. Put on one zero, their energies agreed within 0.13 meV per atom in nine of ten, but about one magnetic run in fifty ended in another state."}, "notes": ["The moments are spins alone, and a site's is that within a sphere whose radius is about 0.4 of its atom's shortest bond. That holds only a third to three quarters of a 4d or 5d ion's spin."], "caution": "Some of these results are doubtful; see the notes after them.", "structure": {"cell": {"a": 7.219, "c": 10.492}, "sites": [["Cs", "4b", 0, 0.5, 0], ["Mo", "2a", 0, 0, 0.2505], ["Br", "2a", 0, 0, 0.0036], ["Cl", "2a", 0, 0, 0.4831], ["Cl", "8c", 0.2338, 0.2338, 0.2499]], "relaxed_in": "r²SCAN+U+rVV10 (U = 2.7 eV on Mo)", "starting_structure": "a calculated one from the Alexandria database"}, "values": {"magnetic_order": "antiferromagnetic", "kind_of_order_is_decided_in_this_method": true, "net_moment_μB_per_formula_unit": 0.0, "site_moments_μB": {"Mo": [1.44, -1.44]}, "list_of_orders": [{"order": "the ground state's order (spins opposed in none of the Mo–Mo pairs at 7.22 Å and all at 7.32 Å)", "energy_meV_per_magnetic_atom": -2.8}, {"order": "spins opposed in all of the Mo–Mo pairs at 7.22 Å and half at 7.32 Å", "energy_meV_per_magnetic_atom": -1.6}, {"order": "spins opposed in half of the Mo–Mo pairs at 7.22 Å and half at 7.32 Å", "energy_meV_per_magnetic_atom": -1.5}, {"order": "parallel spins", "energy_meV_per_magnetic_atom": 0}]}, "ground_state": {"method": "r²SCAN+U+rVV10", "program": "dft", "energy_above_hull_meV_per_atom": 1}, "notes_on_the_results": {"notes": ["By their coarse meshes of k-points, the list's energies can be several meV off.", "Spins are parallel out to 7.22 Å, and opposed in all of the Mo–Mo pairs at 7.32 Å and in none at 10.21 Å. The spins form alternating (001) layers, 5.2 Å apart. With its spins parallel, the net moment is 2.00 μB per formula unit, which counts the spin outside the spheres too.", "This is the lowest state found from five collinear starts. The list's distances and energies, per Mo, are from rougher runs with fewer k-points, on the structure relaxed from parallel spins. With the full k-points, and relaxed only where that promised a gain, this state lies 2.8 meV per Mo below parallel spins. Relaxing this order promised next to no gain, so its structure is the one to which the parallel start relaxed. The list leaves out the state without moments, which lies at +1345.", "The electrons with a U may settle in several states, and this is the lowest that a search found in this cell.", "The gap in r²SCAN+U+rVV10 may be too narrow, but a U on Mo or W can also open a gap in a crystal that is really a metal."]}}